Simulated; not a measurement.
{"formula": "SrAgNiF6", "space_group": "P2_1/c", "property": "lattice thermal conductivity", "of": {"temperature_K": 600}, "method": {"name": "the phonons' Boltzmann equation with three-phonon, four-phonon and isotope scattering but none by spins, and wave-like tunnelling between branches, on forces from r²SCAN+U", "program": "The DFT code, phono3py 4.13 and FourPhonon 1.3, with our own scripts for the force constants", "known_error": "In our tests near 300 K, some in PBEsol, crystals that were too anharmonic for this method or had imaginary modes came out at 0.3 to 4 times the measured value."}, "notes": ["The crystal is taken as perfectly ordered, and any mixing of its elements on one kind of site, as in a solid solution, would usually lower the conductivity, and greatly if their masses differ widely.", "The forces are those of the ferrimagnetic state that was calculated, at 0 K. Heat that the spins carry is left out, and so is their scattering of phonons. That scattering would lower the lattice's part, above all where the spins are disordered. In our test at 300 K, MnF₂, MnO and MnTe, and NiO and Fe₂O₃ with a U, came out at 0.7 to 1.4 times their measured conductivities, but Cr₂O₃ at 3.4 times.", "An element's sites are numbered in the order in which the structure lists them.", "Wavevectors q are in the reciprocal axes of the conventional cell.", "The remaining notes are on the crystal's structure and ground state.", "r²SCAN+U can choose the wrong magnetic order, or give one to a crystal that really has none.", "With a U, an order of the d orbitals can distort a crystal far more than it really does."], "caution": "Some of these results are doubtful; see the notes after them.", "values": {"conductivity_W_per_m_K": null}, "structure": {"cell": {"a": 5.711, "b": 9.956, "c": 8.741, "beta": 94.18}, "sites": [["Ag", "4e", 0.2412, 0.2175, 0.4889], ["Sr", "4e", 0.2647, 0.584, 0.3352], ["Ni", "4e", 0.2428, 0.5761, 0.7393], ["F", "4e", 0.0418, 0.0604, 0.6542], ["F", "4e", 0.0786, 0.7429, 0.6422], ["F", "4e", 0.1393, 0.079, 0.0881], ["F", "4e", 0.4083, 0.0761, 0.3416], ["F", "4e", 0.4348, 0.697, 0.8798], ["F", "4e", 0.487, 0.6059, 0.5989]], "relaxed_in": "r²SCAN+U (U = 2.4 eV on Ni)", "starting_structure": "a calculated one from the Alexandria database"}, "ground_state": {"method": "r²SCAN+U", "program": "dft", "energy_above_hull_meV_per_atom": 90, "magnetic_order": "ferrimagnetic"}, "notes_on_the_results": {"notes": ["The conductivity isn't settled, since in displacements as large as thermal motion's at 600 K the cubic forces are 33.9% of the harmonic ones, and we trust force constants of the lattice at rest only up to 30%. The fitted force constants give no imaginary phonon.", "Its phonons' widths are on average 22.6% of their frequencies, counting none as over 100%, where we trust this perturbation theory only up to 8%. The solution itself came to 0.79 W/(m K), as a mean over directions. That and the figures below may be far off, and count as no values. In our tests, crystals that were too anharmonic mostly came out at 0.4 to 0.9 times their measured conductivities, but CuI at 4 times. The force constants were fitted to the forces in 36 randomly displaced supercells, with Born charges found by perturbation theory with PBEsol+U, on the crystal as relaxed in that, with a U of 5 eV on Ag and 6.2 eV on Ni.", "By direction, the solution came to 0.85 W/(m K) along a, 0.78 along b and 0.73 along c, and its principal values are 0.69, 0.78 and 0.91. The lowest lies 28° from c.", "The heat capacity is 2.91 MJ/(m³ K). In displacements as large as classical thermal motion's, the cubic forces are 34% of the harmonic ones. The strongest bonds set that figure, which says little of a loosely held atom. Over all the modes, most of which carry little heat, the phonons' widths are on average 22.6% of their frequencies. Four-phonon collisions make 27% of the scattering of those that carry the heat.", "Half of the heat is carried by phonons below 38 cm⁻¹, and nine tenths below 267, in a spectrum that reaches 491. Half is carried by free paths of over 1.6 nm, in modes that hold 0.49% of the heat capacity. Half is carried by phonons that are faster than 1.9 km/s, and half by those that live longer than 0.91 ps. These medians follow whichever modes still carry the heat, so more scattering can raise them.", "By frequency, in steps of 50 cm⁻¹ from zero, the shares of the heat are 59, 15, 9, 4, 2, 2, 2, 2 and 3%, with 2% above 450. By branch, counted from the lowest at each wavevector, the first 6 carry 16, 26, 16, 2, 2 and 1%, and the other 102 together 37%.", "These are the 8 modes with the largest shares of the heat on this mesh of 175 wavevectors, each with its number of equivalent wavevectors, its frequency, speed and lifetime, and their joint share: branch 3 at q = (0, 0, 1/5), ×2, 31 cm⁻¹, 4.3 km/s, 2.8 ps, 6.0%; branch 2 at q = (0, 1/5, 0), ×2, 17 cm⁻¹, 2.5 km/s, 8.6 ps, 5.3%; branch 2 at q = (0, 0, 1/5), ×2, 18 cm⁻¹, 2.8 km/s, 5.8 ps, 5.1%; branch 3 at q = (0, 1/5, 0), ×2, 29 cm⁻¹, 4.0 km/s, 2.7 ps, 4.2%; branch 1 at q = (0, 0, 1/5), ×2, 18 cm⁻¹, 2.4 km/s, 3.7 ps, 2.4%; branch 1 at q = (1/7, 1/5, 0), ×4, 23 cm⁻¹, 2.0 km/s, 2.8 ps, 2.4%; branch 2 at q = (1/7, 0, 0), ×2, 22 cm⁻¹, 2.5 km/s, 2.9 ps, 2.2%; branch 3 at q = (1/7, 0, 0), ×2, 38 cm⁻¹, 3.9 km/s, 1.00 ps, 1.9%. The modes nearest Γ also stand for the longer waves that the mesh misses, so their shares, and those of the lowest frequencies, depend on the mesh. The four-phonon rates are sampled at random, so the lifetime and share of a mode that is scattered mostly that way can be far off.", "It would be 8% higher without four-phonon scattering, the same with one isotope of each element, and the same by relaxation times. Tunnelling between modes gives 81% of it, or 0.64 W/(m K), which is left out of the shares of the heat above. Our own correction for the longest sound waves, which phono3py's mesh samples poorly, gives 3% of the conductivity. In grains of 100 nm, whose walls scatter every phonon, it is 0.78 W/(m K), or 99% as much. That includes 0.64 W/(m K) of tunnelling, which was calculated again with the walls' scattering added to the modes' widths. Of the heat in those grains, tunnelling aside, half is carried below 40 cm⁻¹ and nine tenths below 280, and the lowest three branches carry 55%. With tunnelling, the conductivity within such a grain is 0.84 W/(m K) along a, 0.77 along b and 0.72 along c. Tunnelling isn't calculated again for the mean values without four-phonon scattering and with one isotope of each element, but is held at 0.64 W/(m K).", "By the fitted force constants, the lowest optical mode at Γ is 41 cm⁻¹, with 60% of its kinetic energy on F (19% on F3 and 18% on F1) and 27% on Sr; and the lowest mode of the waves that double the cell, at q = (1/2, 0, 1/2), is 25 cm⁻¹, with 60% of its kinetic energy on F (24% on F3 and 11% on F1) and 24% on Sr. Under 40 cm⁻¹ the fit can be off by tens of cm⁻¹, and can hide a weak instability. A mode can be low because its atoms are heavy, so these shares needn't show which atom is held most loosely.", "At 600 K its phonons are strongly damped. Heat then also shifts their frequencies, which is left out, and can change the value by a third or more.", "In its harmonic spectrum, by frozen waves, a mode at Γ or on the zone's boundary is too soft, beside the calculation's noise, to be sure of its frequency or that it's real.", "The remaining notes are on the crystal's structure and ground state.", "The crystal's relaxation began in space group P-31c with 18 atoms in the primitive cell, and didn't keep that symmetry.", "The crystal has moments on Ag, which has no U, and in our tests on such compounds the gap in r²SCAN+U was typically a third of HSE06's."]}, "run_times": {"this_property": ["Drawing of randomly displaced supercells: 12 s on 4 vCPUs (Intel Xeon).", "r²SCAN+U single point, 20 runs (spin-polarised): from 10 min to 36 min (both of those: 288 atoms, 12 k-points) on 32 vCPUs, summing to 6.8 h.", "r²SCAN+U single point, 20 runs (spin-polarised): from 4.6 min (216 atoms, 2×2×2 k-mesh) to 33 min (216 atoms, 12 k-points) on 16 vCPUs, summing to 5.9 h.", "PBEsol+U single point, 5 runs (spin-polarised): from 18 s (72 atoms, 12 k-points) to 5.7 min (72 atoms, 54 k-points) on 16 vCPUs, summing to 13 min.", "PBEsol+U search for the lowest filling of the orbitals (72 atoms, 4 k-points, spin-polarised, light settings): 83 s on 16 vCPUs (Intel Xeon).", "PBEsol+U relaxation (72 atoms, 24 k-points, spin-polarised, 7 steps): 2.7 min on 16 vCPUs (Intel Xeon).", "PBEsol+U single point with band energies, 2 runs (36 atoms, 84 k-points, spin-polarised): 58 s (bands at 15 k-points) and 2.4 min (bands at 100 k-points) on 16 vCPUs (Intel Xeon).", "PBEsol+U DFPT permittivity and Born charges with their ground state (36 atoms, 54 k-points, further k-points of its own for the field's response, spin-polarised): 9.9 min on 16 vCPUs (Intel Xeon).", "phono3py and FourPhonon, phonon Boltzmann transport with three-phonon scattering and randomly sampled four-phonon processes, after a fit of force constants to given forces (36 atoms, 175 three-phonon q-points): 15 min on 16 vCPUs (AMD EPYC).", "Together these used 324 vCPU-hours."]}}